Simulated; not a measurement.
{"formula": "Ti2Ni9Cu", "space_group": "P4/mmm", "property": "electric field gradients and quadrupole couplings", "method": {"name": "r²SCAN", "program": "our DFT code", "known_error": "In our tests on 74 crystals, none a known magnet or with a U, 83 quadrupole couplings lay typically 10% from the measured ones, but small ones can be far off, and in four salts with nearly degenerate d orbitals Fe's Mössbauer splittings were mostly 1.6 to 3 times too large."}, "notes": ["The gradients are for atoms at rest. Vzz is the tensor's principal value of largest size. A coupling is the size of eQVzz/h, for the isotope's tabulated quadrupole moment Q (Stone, IAEA, INDC(NDS)-0833, 2021). A site's number counts its element's sites in the structure's order.", "The gradient at Ni1, Ni2, Ni3 and Ni4 is less sure than the known error says. In our repeats of gradients over 0.3 × 10²¹ V/m² that passed our other checks, our DFT code's and VASP's sizes differed by over a quarter at 17 of 48 sites of Ni and 12 of 44 of Ir, against 4% of all others.", "The gradients are those of the magnetic state, whose order, uneven filling of the orbitals or slight distortion can give a site a gradient or an asymmetry that the structure's symmetry forbids. Where it makes a site's atoms differ, the largest is given. An NQR line leaves out the hyperfine field of that order, which would split it.", "The remaining notes are on the crystal's structure and ground state.", "r²SCAN can give a metal moments that are too large, or that the real one lacks, and can choose the wrong order."], "caution": "Some of these results are doubtful; see the notes after them.", "values": {"sites": {"Ti": {"Vzz_1e21_V_per_m2": 0.03}, "Ni1": {"Vzz_1e21_V_per_m2": 2.53, "asymmetry": 0.0, "isotope": "61Ni", "quadrupole_coupling_size_MHz": 9.91, "highest_NQR_line_MHz": 4.96}, "Ni2": {"Vzz_1e21_V_per_m2": -2.59, "asymmetry": 0.41, "isotope": "61Ni", "quadrupole_coupling_size_MHz": 10.2, "highest_NQR_line_MHz": 5.22}, "Ni3": {"Vzz_1e21_V_per_m2": -3.55, "asymmetry": 0.0, "isotope": "61Ni", "quadrupole_coupling_size_MHz": 13.9, "highest_NQR_line_MHz": 6.96}, "Ni4": {"Vzz_1e21_V_per_m2": 0.69, "asymmetry": 0.5, "isotope": "61Ni", "quadrupole_coupling_size_MHz": 2.7, "highest_NQR_line_MHz": 1.4}, "Cu": {"Vzz_1e21_V_per_m2": 0.19, "asymmetry": 0.0, "Vzz_axis": "along c", "isotope": "63Cu", "quadrupole_coupling_size_MHz": 1.03, "highest_NQR_line_MHz": 0.517}}}, "structure": {"cell": {"a": 3.554, "c": 10.609}, "sites": [["Ti", "2g", 0, 0, 0.3281], ["Ni", "1c", 0.5, 0.5, 0], ["Ni", "2e", 0, 0.5, 0.5], ["Ni", "2h", 0.5, 0.5, 0.3327], ["Ni", "4i", 0, 0.5, 0.1632], ["Cu", "1a", 0, 0, 0]], "relaxed_in": "r²SCAN", "starting_structure": "a calculated one from the Alexandria database"}, "ground_state": {"method": "r²SCAN", "program": "our DFT code", "energy_above_hull_meV_per_atom": 29, "magnetic_order": "ferromagnetic", "kind_of_order_is_decided_in_this_method": false}, "notes_on_the_results": {"notes": ["At Cu, a coarser mesh of k-points changes the gradient by 7%.", "By Löwdin's projections, Cu's d orbitals hold 9.75 electrons, and dxy + dx²−y² − (dxz + dyz)/2 − dz² is 0.00, with z along the axis of Vzz. These counts move charge from anions to cations, so they compare only between sites with like neighbours, and to about 0.03 electron. A positive imbalance makes Vzz more positive, but uneven p orbitals, which aren't counted, often outweigh it.", "At Ti, Ni1, Ni2, Ni3 and Ni4, a coarser mesh of k-points may change the gradient by up to a quarter, or by 0.04 × 10²¹ V/m² where it is small.", "At Ti the asymmetry comes out as 0.00, and 49Ti's coupling and highest NQR line as 0.202 and 0.043 MHz. Only Vzz is given as a value, and it shows only that the gradient is near zero, since in a metal so small a one may be mostly the k-mesh's noise.", "The remaining notes are on the crystal's structure and ground state.", "The magnetic order is undecided, since the lowest states are too close to rank with confidence."]}, "run_times": {"this_property": ["Our DFT code, r²SCAN single point with electric field gradients, 2 runs (12 atoms, spin-polarised): 43 s (726 k-points) and 67 s (1,296 k-points) on 16 vCPUs (AMD EPYC).", "Our DFT code, r²SCAN single point (12 atoms, 784 k-points, spin-polarised): 51 s on 16 vCPUs (AMD EPYC).", "Together these used 43 vCPU-minutes."]}}